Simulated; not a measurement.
{"pair": "Ca–Cs", "atomic_numbers": [20, 55], "series": ["Short-range repulsion between Ca and another atom", "Short-range repulsion between Cs and another atom"], "about": "The energy of two neutral atoms as they're pushed together, over that of the separate atoms in the same method. It sets how an ion scatters and slows in plasma etching, sputtering and implantation. Each value is that of the lowest electronic state found with the nuclei at rest. A real collision can be too fast to stay in that state, and can eject electrons, and in a solid the neighbours change the last few eV.", "method": "All-electron calculations in PySCF, spin-unrestricted, with scalar relativity (spin-free X2C), Gaussian nuclei, density fitting and no spin–orbit coupling. The basis is Dyall's uncontracted all-electron triple-zeta one, to which we added even-tempered diffuse functions, and d and f functions in its gaps. It has no counterpoise correction. Of the functionals, r²SCAN is the main one, and only ωB97M-V has a term for dispersion.", "search": "At each distance r²SCAN searched the spins and the numbers of filled σ, π, δ and φ orbitals, in the like double-zeta basis, with real orbitals and the symmetry C2v. It moved one electron at a time, tried the neighbouring distances' configurations and orbitals, and tried opposite spins on the two atoms. The other methods ranked up to twelve of its configurations within 2 eV of its lowest, in that basis. Its own lowest few and each of theirs were then run in the triple-zeta basis, where each method gives its lowest. They all start from r²SCAN's orbitals, so they can miss a state that it puts higher or lacks, as where Hartree–Fock would part the two spins further, or slide into another of the same symmetry. No solution's stability was tested, so one may be a saddle point, and too high. For each free atom, up to eight within 2 eV were run in every method. A d-block atom was also run from every high-spin filling of its s and d orbitals, and of their hybrids. Under about 100 eV, Hartree–Fock then made a like search of its own for the pair, and gives the lower of its two results. MP2 and CCSD(T) weren't run on that search's states.", "correlated_methods": "CCSD(T) is unrestricted MP2 in the triple-zeta basis, plus the difference between CCSD(T) and MP2 in the double-zeta one, without its highest empty orbitals. For the pair it's the lowest over the configurations that are lowest in r²SCAN, ωB97M-V or MP2. A run with an amplitude over 0.6 has broken down, and isn't counted, for the pair or for an atom. CCSD(T) also needs the same Hartree–Fock determinant in both bases. So under 100 eV it isn't given where a jump in the difference between their MP2 correlation energies suggests otherwise, as at about 0.2% of points. MP2 and CCSD(T) correlate the outer 29 of the 75 electrons, and are given only at distances where a gap still lies between those and the rest. In MP2 tests of four heavy pairs that freeze shallow shells, that raised the repulsion by up to 4% at 20 to 110 eV, and by up to 16% at a few eV.", "formulas": "ZBL, Kr–C and Molière aren't calculations of this pair. They're the general screened Coulomb formulas that simulators of sputtering and implantation use, with the last two on Firsov's screening length, as in SDTrimSP's manual (Mutzke et al., report IPP 2019-02).", "numerical_checks": "A sample of 89 pairs was searched again, about twice as widely. Atoms with open d shells are the hardest to search, and there is one such atom in 39 of those pairs, and two in 14. Of the sample's 1845 distances, the second search was over 0.05 eV lower at 5 (at worst by 0.08 eV, for Mg–La at 2.2 Å, or 4% of its energy of 2.11 eV), and the first at 4 (at worst by 0.12 eV, for Br–Zr at 2 Å, or 7.1% of its energy of -1.67 eV). At 24 test geometries of 12 pairs, a much finer grid, exact integrals on the same density, and dropping fewer nearly dependent functions each moved r²SCAN's repulsion by at most 0.004 eV, and at most 0.7%.", "lab_check": "This sort of pair hasn't been checked against measurements, which we have only for pairs of noble gases. Pairs of noble gases missed our check against 26 curves of 14 pairs, which were fitted to the scattering of fast beams between 1954 and 1974, and mostly come from one review (Leonas, Sov. Phys. Usp. 15, 266 (1973)). At the middles of those curves, from 0.4 to 78 eV, r²SCAN's closest approach is off by a mean 5.4% (the mark was 5%, the signed mean is +3.7% and the worst 13%), CCSD(T)'s by 5.4% and the ZBL formula's by 9.7%. In its changes between pairs, of a mean 0.61 Å, r²SCAN is off by 21% (the mark was a third), with the right sign in 219 of the 222 over 0.1 Å.", "doubts": ["Some of these results are doubtful; see the notes after them."], "free_atoms_in_r²SCAN": {"Ca": {"spin": 0, "highest_filled_level_eV": -3.83}, "Cs": {"spin": 1, "highest_filled_level_eV": -2.32}}, "energies_eV": [{"distance_Å": 0.25, "r²SCAN": 11139.8, "LDA": 11113.2, "PBE0": 11135.7, "ωB97M-V": 11141.9, "Hartree–Fock": 11162.4, "ZBL": 11197.2, "Kr–C": 10802.8, "Molière": 10872.8}, {"distance_Å": 0.3, "r²SCAN": 7194.8, "LDA": 7174.8, "PBE0": 7191.9, "ωB97M-V": 7196.9, "Hartree–Fock": 7211.0, "ZBL": 7235.8, "Kr–C": 7009.1, "Molière": 7324.4}, {"distance_Å": 0.35, "r²SCAN": 4862.4, "LDA": 4845.7, "PBE0": 4860.6, "ωB97M-V": 4864.8, "Hartree–Fock": 4877.5, "ZBL": 4882.5, "Kr–C": 4737.4, "Molière": 5162.2}, {"distance_Å": 0.4, "r²SCAN": 3427.7, "LDA": 3412.3, "PBE0": 3426.1, "ωB97M-V": 3429.7, "Hartree–Fock": 3442.5, "MP2": 3436.4, "CCSD(T)": 3437.2, "ZBL": 3407.7, "Kr–C": 3303.8, "Molière": 3755.0}, {"distance_Å": 0.45, "r²SCAN": 2500.7, "LDA": 2487.1, "PBE0": 2499.7, "ωB97M-V": 2502.9, "Hartree–Fock": 2515.8, "MP2": 2509.5, "CCSD(T)": 2510.4, "ZBL": 2443.8, "Kr–C": 2362.8, "Molière": 2794.1}, {"distance_Å": 0.5, "r²SCAN": 1865.7, "LDA": 1853.8, "PBE0": 1865.1, "ωB97M-V": 1867.9, "Hartree–Fock": 1880.4, "MP2": 1874.4, "CCSD(T)": 1875.1, "ZBL": 1791.7, "Kr–C": 1725.5, "Molière": 2114.0}, {"distance_Å": 0.6, "r²SCAN": 1057.8, "LDA": 1048.8, "PBE0": 1057.5, "ωB97M-V": 1060.0, "Hartree–Fock": 1070.2, "MP2": 1064.4, "CCSD(T)": 1065.3, "ZBL": 1014.6, "Kr–C": 967.9, "Molière": 1253.7}, {"distance_Å": 0.7, "r²SCAN": 637.8, "LDA": 631.0, "PBE0": 638.3, "ωB97M-V": 640.3, "Hartree–Fock": 650.7, "MP2": 643.8, "CCSD(T)": 644.9, "ZBL": 605.4, "Kr–C": 572.0, "Molière": 767.9}, {"distance_Å": 0.8, "r²SCAN": 412.6, "LDA": 406.9, "PBE0": 413.3, "ωB97M-V": 415.1, "Hartree–Fock": 425.5, "MP2": 417.5, "CCSD(T)": 418.9, "ZBL": 375.5, "Kr–C": 351.5, "Molière": 480.9}, {"distance_Å": 0.9, "r²SCAN": 280.6, "LDA": 275.7, "PBE0": 281.3, "ωB97M-V": 282.8, "Hartree–Fock": 292.5, "MP2": 284.5, "CCSD(T)": 285.9, "ZBL": 240.0, "Kr–C": 222.4, "Molière": 306.2}, {"distance_Å": 1.0, "r²SCAN": 194.8, "LDA": 190.9, "PBE0": 195.6, "ωB97M-V": 197.1, "Hartree–Fock": 204.8, "MP2": 198.5, "CCSD(T)": 199.7, "ZBL": 157.3, "Kr–C": 143.8, "Molière": 197.4}, {"distance_Å": 1.1, "r²SCAN": 134.7, "LDA": 131.8, "PBE0": 135.5, "ωB97M-V": 136.9, "Hartree–Fock": 143.0, "MP2": 137.9, "CCSD(T)": 138.7, "ZBL": 105.3, "Kr–C": 94.62, "Molière": 128.5}, {"distance_Å": 1.2, "r²SCAN": 94.56, "LDA": 91.64, "PBE0": 95.1, "ωB97M-V": 96.18, "Hartree–Fock": 101.8, "MP2": 97.02, "CCSD(T)": 97.66, "ZBL": 71.82, "Kr–C": 63.05, "Molière": 84.4}, {"distance_Å": 1.3, "r²SCAN": 67.89, "LDA": 65.48, "PBE0": 68.42, "ωB97M-V": 69.51, "Hartree–Fock": 74.52, "MP2": 70.16, "CCSD(T)": 70.68, "ZBL": 49.83, "Kr–C": 42.44, "Molière": 55.81}, {"distance_Å": 1.4, "r²SCAN": 49.36, "LDA": 47.23, "PBE0": 49.9, "ωB97M-V": 50.72, "Hartree–Fock": 55.27, "MP2": 51.47, "CCSD(T)": 51.97, "ZBL": 35.11, "Kr–C": 28.8, "Molière": 37.13}, {"distance_Å": 1.5, "r²SCAN": 35.84, "LDA": 33.91, "PBE0": 36.22, "ωB97M-V": 36.93, "Hartree–Fock": 41.36, "MP2": 37.73, "CCSD(T)": 37.98, "ZBL": 25.09, "Kr–C": 19.67, "Molière": 24.82}, {"distance_Å": 1.6, "r²SCAN": 26.23, "LDA": 24.58, "PBE0": 26.6, "ωB97M-V": 27.22, "Hartree–Fock": 31.01, "MP2": 27.76, "CCSD(T)": 28.02, "ZBL": 18.17, "Kr–C": 13.51, "Molière": 16.67}, {"distance_Å": 1.8, "r²SCAN": 14.35, "LDA": 13.01, "PBE0": 14.59, "ωB97M-V": 15.08, "Hartree–Fock": 17.9, "MP2": 15.4, "CCSD(T)": 15.44, "ZBL": 9.87, "Kr–C": 6.458, "Molière": 7.605}, {"distance_Å": 2.0, "r²SCAN": 7.985, "LDA": 7.014, "PBE0": 8.217, "ωB97M-V": 8.593, "Hartree–Fock": 10.81, "MP2": 8.981, "CCSD(T)": 9.104, "ZBL": 5.575, "Kr–C": 3.129, "Molière": 3.513}, {"distance_Å": 2.2, "r²SCAN": 4.537, "LDA": 3.893, "PBE0": 4.79, "ωB97M-V": 5.057, "Hartree–Fock": 6.757, "MP2": 5.685, "CCSD(T)": 5.588, "ZBL": 3.25, "Kr–C": 1.532, "Molière": 1.639}, {"distance_Å": 2.4, "r²SCAN": 2.678, "LDA": 2.274, "PBE0": 2.944, "ωB97M-V": 3.164, "Hartree–Fock": 4.359, "MP2": 3.769, "CCSD(T)": 3.599, "ZBL": 1.941, "Kr–C": 0.757, "Molière": 0.771}, {"distance_Å": 2.6, "r²SCAN": 1.649, "LDA": 1.41, "PBE0": 1.915, "ωB97M-V": 2.128, "Hartree–Fock": 2.967, "MP2": 2.656, "CCSD(T)": 2.458, "ZBL": 1.182, "Kr–C": 0.376, "Molière": 0.365}, {"distance_Å": 2.8, "r²SCAN": 1.035, "LDA": 0.899, "PBE0": 1.285, "ωB97M-V": 1.516, "Hartree–Fock": 2.105, "MP2": 1.946, "CCSD(T)": 1.755, "ZBL": 0.73, "Kr–C": 0.188, "Molière": 0.174}, {"distance_Å": 3.0, "r²SCAN": 0.635, "LDA": 0.568, "PBE0": 0.865, "ωB97M-V": 1.12, "Hartree–Fock": 1.528, "MP2": 1.359, "CCSD(T)": 1.286, "ZBL": 0.456, "Kr–C": 0.095, "Molière": 0.083}, {"distance_Å": 3.25, "r²SCAN": 0.318, "LDA": 0.315, "PBE0": 0.524, "ωB97M-V": 0.793, "Hartree–Fock": 1.038, "MP2": 0.824, "CCSD(T)": 0.81, "ZBL": 0.256, "Kr–C": 0.04, "Molière": 0.033}, {"distance_Å": 3.5, "r²SCAN": 0.143, "LDA": 0.092, "PBE0": 0.332, "ωB97M-V": 0.398, "Hartree–Fock": 0.722, "MP2": 0.465, "CCSD(T)": 0.43, "ZBL": 0.146, "Kr–C": 0.017, "Molière": 0.013}, {"distance_Å": 3.75, "r²SCAN": 0.039, "LDA": -0.12, "PBE0": 0.07, "ωB97M-V": 0.146, "Hartree–Fock": 0.475, "MP2": 0.24, "CCSD(T)": 0.182, "ZBL": 0.083, "Kr–C": 0.007, "Molière": 0.005}, {"distance_Å": 4.0, "r²SCAN": -0.128, "LDA": -0.234, "PBE0": -0.089, "ωB97M-V": 0.0, "Hartree–Fock": 0.262, "MP2": 0.113, "CCSD(T)": 0.035, "ZBL": 0.048, "Kr–C": 0.003, "Molière": 0.002}], "closest_approach": {"about": "The turning point of a head-on collision with that energy in the centre-of-mass frame, by interpolating each method's energies.", "values": [{"energy_eV": 1, "distance_Å": {"r²SCAN": 2.815, "LDA": 2.752, "PBE0": 2.927, "ωB97M-V": 3.087, "Hartree–Fock": 3.276, "MP2": 3.157, "CCSD(T)": 3.144, "ZBL": 2.669, "Kr–C": 2.321, "Molière": 2.331}, "formulas'_errors_in_%_of_r²SCAN's_distance": {"ZBL": -5.2, "Kr–C": -17.5, "Molière": -17.2}, "of_the_methods_but_Hartree–Fock": {"spread_in_%_of_r²SCAN's_distance": 14.4, "against_ZBL": "all stop the atoms farther apart"}}, {"energy_eV": 3, "distance_Å": {"r²SCAN": 2.355, "LDA": 2.294, "PBE0": 2.392, "ωB97M-V": 2.425, "Hartree–Fock": 2.594, "MP2": 2.527, "CCSD(T)": 2.492, "ZBL": 2.23, "Kr–C": 2.012, "Molière": 2.041}, "formulas'_errors_in_%_of_r²SCAN's_distance": {"ZBL": -5.3, "Kr–C": -14.6, "Molière": -13.3}, "of_the_methods_but_Hartree–Fock": {"spread_in_%_of_r²SCAN's_distance": 9.9, "against_ZBL": "all stop the atoms farther apart"}}, {"energy_eV": 10, "distance_Å": {"r²SCAN": 1.922, "LDA": 1.884, "PBE0": 1.93, "ωB97M-V": 1.945, "Hartree–Fock": 2.032, "MP2": 1.958, "CCSD(T)": 1.963, "ZBL": 1.796, "Kr–C": 1.681, "Molière": 1.73}, "formulas'_errors_in_%_of_r²SCAN's_distance": {"ZBL": -6.6, "Kr–C": -12.6, "Molière": -10.0}, "of_the_methods_but_Hartree–Fock": {"spread_in_%_of_r²SCAN's_distance": 4.1, "against_ZBL": "all stop the atoms farther apart"}}, {"energy_eV": 30, "distance_Å": {"r²SCAN": 1.557, "LDA": 1.538, "PBE0": 1.561, "ωB97M-V": 1.568, "Hartree–Fock": 1.612, "MP2": 1.575, "CCSD(T)": 1.578, "ZBL": 1.446, "Kr–C": 1.389, "Molière": 1.453}, "formulas'_errors_in_%_of_r²SCAN's_distance": {"ZBL": -7.1, "Kr–C": -10.8, "Molière": -6.7}, "of_the_methods_but_Hartree–Fock": {"spread_in_%_of_r²SCAN's_distance": 2.5, "against_ZBL": "all stop the atoms farther apart"}}, {"energy_eV": 100, "distance_Å": {"r²SCAN": 1.184, "LDA": 1.175, "PBE0": 1.185, "ωB97M-V": 1.189, "Hartree–Fock": 1.206, "MP2": 1.191, "CCSD(T)": 1.193, "ZBL": 1.113, "Kr–C": 1.087, "Molière": 1.159}, "formulas'_errors_in_%_of_r²SCAN's_distance": {"ZBL": -6.0, "Kr–C": -8.2, "Molière": -2.1}, "of_the_methods_but_Hartree–Fock": {"spread_in_%_of_r²SCAN's_distance": 1.5, "against_ZBL": "all stop the atoms farther apart"}}, {"energy_eV": 300, "distance_Å": {"r²SCAN": 0.882, "LDA": 0.878, "PBE0": 0.883, "ωB97M-V": 0.884, "Hartree–Fock": 0.893, "MP2": 0.886, "CCSD(T)": 0.887, "ZBL": 0.849, "Kr–C": 0.834, "Molière": 0.905}, "formulas'_errors_in_%_of_r²SCAN's_distance": {"ZBL": -3.7, "Kr–C": -5.5, "Molière": 2.5}, "of_the_methods_but_Hartree–Fock": {"spread_in_%_of_r²SCAN's_distance": 1.1, "against_ZBL": "all stop the atoms farther apart"}}, {"energy_eV": 1000, "distance_Å": {"r²SCAN": 0.611, "LDA": 0.609, "PBE0": 0.611, "ωB97M-V": 0.611, "Hartree–Fock": 0.613, "MP2": 0.612, "CCSD(T)": 0.612, "ZBL": 0.603, "Kr–C": 0.594, "Molière": 0.645}, "formulas'_errors_in_%_of_r²SCAN's_distance": {"ZBL": -1.3, "Kr–C": -2.7, "Molière": 5.7}, "of_the_methods_but_Hartree–Fock": {"spread_in_%_of_r²SCAN's_distance": 0.5, "against_ZBL": "all stop the atoms farther apart"}}, {"energy_eV": 3000, "distance_Å": {"r²SCAN": 0.4206, "LDA": 0.4198, "PBE0": 0.4205, "ωB97M-V": 0.4207, "Hartree–Fock": 0.4214, "MP2": 0.4211, "CCSD(T)": 0.4212, "ZBL": 0.4187, "Kr–C": 0.414, "Molière": 0.4377}, "formulas'_errors_in_%_of_r²SCAN's_distance": {"ZBL": -0.4, "Kr–C": -1.6, "Molière": 4.1}, "of_the_methods_but_Hartree–Fock": {"spread_in_%_of_r²SCAN's_distance": 0.3, "against_ZBL": "all stop the atoms farther apart"}}]}, "momentum_transfer_cross_section": {"about": "The classical scattering integral of 1 − cos θ over the impact area, at that energy in the centre-of-mass frame, by our own quadrature. A calculated curve counts only where it's positive, so the pair's attraction is left out. The nuclear stopping is the energy that the moving atom loses to one at rest, integrated over the impact area, and so is that area times half its loss in a head-on collision. It's for the elements' mean masses, and leaves out electronic stopping.", "values": [{"energy_eV": 100, "area_Å²": {"r²SCAN": 5.24, "LDA": 5.15, "PBE0": 5.25, "ωB97M-V": 5.29, "Hartree–Fock": 5.48, "MP2": 5.31, "CCSD(T)": 5.33, "ZBL": 4.56, "Kr–C": 4.32, "Molière": 4.85}, "formulas'_errors_in_%_of_r²SCAN's_area": {"ZBL": -12.9, "Kr–C": -17.5, "Molière": -7.4}, "nuclear_stopping": {"Ca on Cs": {"energy_in_the_laboratory_eV": 130, "eV_Å²": {"r²SCAN": 243.0, "ZBL": 211.0}}, "Cs on Ca": {"energy_in_the_laboratory_eV": 432, "eV_Å²": {"r²SCAN": 805.0, "ZBL": 701.0}}}}, {"energy_eV": 300, "area_Å²": {"r²SCAN": 3.03, "LDA": 3.0, "PBE0": 3.04, "ωB97M-V": 3.05, "Hartree–Fock": 3.11, "MP2": 3.06, "CCSD(T)": 3.07, "ZBL": 2.73, "Kr–C": 2.63, "Molière": 3.06}, "formulas'_errors_in_%_of_r²SCAN's_area": {"ZBL": -9.9, "Kr–C": -13.3, "Molière": 0.9}, "nuclear_stopping": {"Ca on Cs": {"energy_in_the_laboratory_eV": 390, "eV_Å²": {"r²SCAN": 421.0, "ZBL": 379.0}}, "Cs on Ca": {"energy_in_the_laboratory_eV": 1295, "eV_Å²": {"r²SCAN": 1400.0, "ZBL": 1260.0}}}}, {"energy_eV": 1000, "area_Å²": {"r²SCAN": 1.49, "LDA": 1.48, "PBE0": 1.49, "ωB97M-V": 1.49, "Hartree–Fock": 1.5, "MP2": 1.49, "CCSD(T)": 1.5, "ZBL": 1.43, "Kr–C": 1.39, "Molière": 1.65}, "formulas'_errors_in_%_of_r²SCAN's_area": {"ZBL": -3.7, "Kr–C": -6.6, "Molière": 10.9}, "nuclear_stopping": {"Ca on Cs": {"energy_in_the_laboratory_eV": 1302, "eV_Å²": {"r²SCAN": 688.0, "ZBL": 663.0}}, "Cs on Ca": {"energy_in_the_laboratory_eV": 4316, "eV_Å²": {"r²SCAN": 2280.0, "ZBL": 2200.0}}}}, {"energy_eV": 3000, "area_Å²": {"r²SCAN": 0.737, "LDA": 0.734, "PBE0": 0.737, "ωB97M-V": 0.738, "Hartree–Fock": 0.741, "MP2": 0.74, "CCSD(T)": 0.74, "ZBL": 0.722, "Kr–C": 0.705, "Molière": 0.815}, "formulas'_errors_in_%_of_r²SCAN's_area": {"ZBL": -2.0, "Kr–C": -4.4, "Molière": 10.4}, "nuclear_stopping": {"Ca on Cs": {"energy_in_the_laboratory_eV": 3905, "eV_Å²": {"r²SCAN": 1030.0, "ZBL": 1000.0}}, "Cs on Ca": {"energy_in_the_laboratory_eV": 12949, "eV_Å²": {"r²SCAN": 3400.0, "ZBL": 3330.0}}}}]}, "electronic_states": {"about": "In r²SCAN. The screening is the energy as a share of the bare nuclei's repulsion. The spin is the excess of electrons with one spin over those with the other, or 2S. Where S² is well over S(S + 1), the determinant mixes several spin states, and its spin needn't be the true ground state's. Other methods' spins are given where their lowest configuration's differs. A dipole is positive if the second atom's end is. The next configuration's energy is over the lowest's, and is given only where one that was run lies within 1 eV. It has to differ in its numbers of σ, π, δ or φ electrons, or of doubly filled orbitals.", "values": [{"distance_Å": 0.25, "screening": 0.176, "electrons": "28 σ, 31 π, 12 δ, 4 φ", "spin": 1, "S²": 0.76, "highest_filled_level_eV": -4.63, "dipole_D": 0.85, "starts_tried": 16}, {"distance_Å": 0.3, "screening": 0.136, "electrons": "29 σ, 32 π, 12 δ, 2 φ", "spin": 1, "S²": 1.76, "highest_filled_level_eV": -5.27, "dipole_D": 0.66, "spin_in_other_methods": {"LDA": 3, "PBE0": 3, "ωB97M-V": 3, "Hartree–Fock": 3}, "next_configuration_eV": 0.97, "starts_tried": 26}, {"distance_Å": 0.35, "screening": 0.107, "electrons": "30 σ, 32 π, 12 δ, 1 φ", "spin": 3, "S²": 3.76, "highest_filled_level_eV": -4.51, "dipole_D": -0.64, "starts_tried": 20}, {"distance_Å": 0.4, "screening": 0.0866, "electrons": "31 σ, 32 π, 12 δ", "spin": 1, "S²": 0.76, "highest_filled_level_eV": -4.78, "dipole_D": -1.9, "starts_tried": 15}, {"distance_Å": 0.45, "screening": 0.071, "electrons": "31 σ, 32 π, 12 δ", "spin": 1, "S²": 0.76, "highest_filled_level_eV": -4.33, "dipole_D": -1.72, "starts_tried": 10}, {"distance_Å": 0.5, "screening": 0.0589, "electrons": "31 σ, 32 π, 12 δ", "spin": 1, "S²": 0.76, "highest_filled_level_eV": -3.76, "dipole_D": -1.35, "starts_tried": 8}, {"distance_Å": 0.6, "screening": 0.0401, "electrons": "31 σ, 32 π, 12 δ", "spin": 1, "S²": 0.76, "highest_filled_level_eV": -3.16, "dipole_D": -1.59, "next_configuration_eV": 0.58, "starts_tried": 14}, {"distance_Å": 0.7, "screening": 0.0282, "electrons": "30 σ, 33 π, 12 δ", "spin": 1, "S²": 0.75, "highest_filled_level_eV": -2.74, "dipole_D": -2.31, "starts_tried": 13}, {"distance_Å": 0.8, "screening": 0.0208, "electrons": "30 σ, 33 π, 12 δ", "spin": 1, "S²": 0.75, "highest_filled_level_eV": -2.87, "dipole_D": -1.01, "starts_tried": 14}, {"distance_Å": 0.9, "screening": 0.0159, "electrons": "30 σ, 33 π, 12 δ", "spin": 1, "S²": 0.76, "highest_filled_level_eV": -2.99, "dipole_D": -0.09, "next_configuration_eV": 0.54, "starts_tried": 14}, {"distance_Å": 1.0, "screening": 0.0123, "electrons": "30 σ, 34 π, 11 δ", "spin": 3, "S²": 3.76, "highest_filled_level_eV": -3.32, "dipole_D": 1.6, "spin_in_other_methods": {"LDA": 1, "ωB97M-V": 1, "Hartree–Fock": 5, "MP2": 1, "CCSD(T)": 1}, "next_configuration_eV": 0.38, "starts_tried": 21}, {"distance_Å": 1.1, "screening": 0.00935, "electrons": "31 σ, 34 π, 10 δ", "spin": 5, "S²": 8.76, "highest_filled_level_eV": -3.7, "dipole_D": 2.4, "next_configuration_eV": 0.86, "starts_tried": 20}, {"distance_Å": 1.2, "screening": 0.00716, "electrons": "32 σ, 33 π, 10 δ", "spin": 3, "S²": 3.8, "highest_filled_level_eV": -3.27, "dipole_D": 1.06, "spin_in_other_methods": {"Hartree–Fock": 5}, "next_configuration_eV": 0.05, "starts_tried": 26}, {"distance_Å": 1.3, "screening": 0.00557, "electrons": "33 σ, 32 π, 10 δ", "spin": 3, "S²": 3.76, "highest_filled_level_eV": -2.96, "dipole_D": -0.43, "next_configuration_eV": 0.09, "starts_tried": 36}, {"distance_Å": 1.4, "screening": 0.00436, "electrons": "33 σ, 33 π, 9 δ", "spin": 3, "S²": 3.76, "highest_filled_level_eV": -2.65, "dipole_D": -0.29, "spin_in_other_methods": {"LDA": 1, "ωB97M-V": 1}, "next_configuration_eV": 0.14, "starts_tried": 27}, {"distance_Å": 1.5, "screening": 0.00339, "electrons": "34 σ, 32 π, 9 δ", "spin": 1, "S²": 0.76, "highest_filled_level_eV": -2.36, "dipole_D": -0.69, "next_configuration_eV": 0.24, "starts_tried": 19}, {"distance_Å": 1.6, "screening": 0.00265, "electrons": "34 σ, 32 π, 9 δ", "spin": 1, "S²": 0.76, "highest_filled_level_eV": -2.05, "dipole_D": -0.03, "next_configuration_eV": 0.13, "starts_tried": 18}, {"distance_Å": 1.8, "screening": 0.00163, "electrons": "34 σ, 33 π, 8 δ", "spin": 1, "S²": 0.81, "highest_filled_level_eV": -2.15, "dipole_D": 0.97, "next_configuration_eV": 0.06, "starts_tried": 18}, {"distance_Å": 2.0, "screening": 0.00101, "electrons": "34 σ, 33 π, 8 δ", "spin": 1, "S²": 0.78, "highest_filled_level_eV": -2.01, "dipole_D": 1.33, "next_configuration_eV": 0.25, "starts_tried": 20}, {"distance_Å": 2.2, "screening": 0.00063, "electrons": "34 σ, 33 π, 8 δ", "spin": 1, "S²": 0.82, "highest_filled_level_eV": -2.17, "dipole_D": 2.77, "next_configuration_eV": 0.51, "starts_tried": 18}, {"distance_Å": 2.4, "screening": 0.000406, "electrons": "34 σ, 33 π, 8 δ", "spin": 1, "S²": 0.86, "highest_filled_level_eV": -2.36, "dipole_D": 4.26, "next_configuration_eV": 0.48, "starts_tried": 14}, {"distance_Å": 2.6, "screening": 0.000271, "electrons": "34 σ, 33 π, 8 δ", "spin": 1, "S²": 0.89, "highest_filled_level_eV": -2.42, "dipole_D": 5.26, "next_configuration_eV": 0.42, "starts_tried": 14}, {"distance_Å": 2.8, "screening": 0.000183, "electrons": "34 σ, 33 π, 8 δ", "spin": 1, "S²": 0.91, "highest_filled_level_eV": -2.36, "dipole_D": 5.84, "next_configuration_eV": 0.46, "starts_tried": 14}, {"distance_Å": 3.0, "screening": 0.00012, "electrons": "34 σ, 33 π, 8 δ", "spin": 1, "S²": 0.92, "highest_filled_level_eV": -2.24, "dipole_D": 6.18, "next_configuration_eV": 0.52, "starts_tried": 14}, {"distance_Å": 3.25, "screening": 6.52e-05, "electrons": "34 σ, 33 π, 8 δ", "spin": 1, "S²": 0.93, "highest_filled_level_eV": -2.07, "dipole_D": 6.51, "next_configuration_eV": 0.41, "starts_tried": 18}, {"distance_Å": 3.5, "screening": 3.16e-05, "electrons": "34 σ, 33 π, 8 δ", "spin": 1, "S²": 0.94, "highest_filled_level_eV": -1.92, "dipole_D": 6.87, "next_configuration_eV": 0.17, "starts_tried": 18}, {"distance_Å": 3.75, "screening": 9.14e-06, "electrons": "35 σ, 32 π, 8 δ", "spin": 1, "S²": 0.8, "highest_filled_level_eV": -2.28, "dipole_D": 3.18, "next_configuration_eV": 0.03, "starts_tried": 18}, {"distance_Å": 4.0, "screening": -3.23e-05, "electrons": "35 σ, 32 π, 8 δ", "spin": 1, "S²": 0.8, "highest_filled_level_eV": -2.31, "dipole_D": 3.63, "next_configuration_eV": 0.2, "starts_tried": 18}]}, "convergence_with_the_basis": [{"distance_Å": 0.4, "r²SCAN_eV": {"double_zeta": 3473.7, "triple_zeta": 3427.7, "quadruple_zeta": 3419.5}, "triple_over_quadruple_in_%": 0.2}, {"distance_Å": 0.9, "r²SCAN_eV": {"double_zeta": 291.2, "triple_zeta": 280.6, "quadruple_zeta": 279.4}, "triple_over_quadruple_in_%": 0.4}, {"distance_Å": 1.6, "r²SCAN_eV": {"double_zeta": 26.9, "triple_zeta": 26.23, "quadruple_zeta": 26.07}, "triple_over_quadruple_in_%": 0.6}, {"distance_Å": 2.4, "r²SCAN_eV": {"double_zeta": 2.922, "triple_zeta": 2.678, "quadruple_zeta": 2.646}, "triple_over_quadruple_in_%": 1.2}], "against_VASP": {"about": "How close VASP's PAW files can come. These are other runs than those above: r²SCAN without spin and with Fermi smearing of 0.3 eV, for the pair and its atoms, so that both codes treat spin and occupations alike. The values are free energies. VASP had its PBE-made files, a cubic box of 11 Å and the stated cutoff. Its error is against PySCF with all electrons, and includes those of its frozen cores, its overlapping spheres, its cutoff and its box, and that of PySCF's basis. The box's reached 3.5% in tests with Cs, at 3 eV. VASP's error is given as a percentage only where the all-electron repulsion is over 3 eV. A null is a run that didn't converge or finish, as VASP's may not where its spheres overlap far.", "values": [{"distance_Å": 0.9, "all_electrons_eV": 280.5, "VASP_eV": {"Ca_pv and Cs_sv at 400 eV": 244.8, "Ca_sv and Cs_sv at 400 eV": 210.7, "Ca_sv_GW and Cs_sv_GW at 900 eV": 290.2}, "error_in_%": {"Ca_pv and Cs_sv at 400 eV": -12.7, "Ca_sv and Cs_sv at 400 eV": -24.9, "Ca_sv_GW and Cs_sv_GW at 900 eV": 3.4}}, {"distance_Å": 1.0, "all_electrons_eV": 195.1, "VASP_eV": {"Ca_pv and Cs_sv at 400 eV": 176.6, "Ca_sv and Cs_sv at 400 eV": 198.7, "Ca_sv_GW and Cs_sv_GW at 900 eV": 204.8}, "error_in_%": {"Ca_pv and Cs_sv at 400 eV": -9.5, "Ca_sv and Cs_sv at 400 eV": 1.9, "Ca_sv_GW and Cs_sv_GW at 900 eV": 5.0}}, {"distance_Å": 1.1, "all_electrons_eV": 135.9, "VASP_eV": {"Ca_pv and Cs_sv at 400 eV": 128.9, "Ca_sv and Cs_sv at 400 eV": 141.7, "Ca_sv_GW and Cs_sv_GW at 900 eV": 145.7}, "error_in_%": {"Ca_pv and Cs_sv at 400 eV": -5.1, "Ca_sv and Cs_sv at 400 eV": 4.3, "Ca_sv_GW and Cs_sv_GW at 900 eV": 7.2}}, {"distance_Å": 1.2, "all_electrons_eV": 94.87, "VASP_eV": {"Ca_pv and Cs_sv at 400 eV": 95.61, "Ca_sv and Cs_sv at 400 eV": 101.8, "Ca_sv_GW and Cs_sv_GW at 900 eV": 105.3}, "error_in_%": {"Ca_pv and Cs_sv at 400 eV": 0.8, "Ca_sv and Cs_sv at 400 eV": 7.4, "Ca_sv_GW and Cs_sv_GW at 900 eV": 11.0}}, {"distance_Å": 1.3, "all_electrons_eV": 68.12, "VASP_eV": {"Ca_pv and Cs_sv at 400 eV": 71.31, "Ca_sv and Cs_sv at 400 eV": 73.72, "Ca_sv_GW and Cs_sv_GW at 900 eV": 76.9}, "error_in_%": {"Ca_pv and Cs_sv at 400 eV": 4.7, "Ca_sv and Cs_sv at 400 eV": 8.2, "Ca_sv_GW and Cs_sv_GW at 900 eV": 12.9}}, {"distance_Å": 1.4, "all_electrons_eV": 49.34, "VASP_eV": {"Ca_pv and Cs_sv at 400 eV": 52.73, "Ca_sv and Cs_sv at 400 eV": 53.33, "Ca_sv_GW and Cs_sv_GW at 900 eV": 55.28}, "error_in_%": {"Ca_pv and Cs_sv at 400 eV": 6.9, "Ca_sv and Cs_sv at 400 eV": 8.1, "Ca_sv_GW and Cs_sv_GW at 900 eV": 12.0}}, {"distance_Å": 1.5, "all_electrons_eV": 35.72, "VASP_eV": {"Ca_pv and Cs_sv at 400 eV": 38.75, "Ca_sv and Cs_sv at 400 eV": 38.58, "Ca_sv_GW and Cs_sv_GW at 900 eV": 39.11}, "error_in_%": {"Ca_pv and Cs_sv at 400 eV": 8.5, "Ca_sv and Cs_sv at 400 eV": 8.0, "Ca_sv_GW and Cs_sv_GW at 900 eV": 9.5}}, {"distance_Å": 1.6, "all_electrons_eV": 26.04, "VASP_eV": {"Ca_pv and Cs_sv at 400 eV": 28.35, "Ca_sv and Cs_sv at 400 eV": 27.99, "Ca_sv_GW and Cs_sv_GW at 900 eV": 27.64}, "error_in_%": {"Ca_pv and Cs_sv at 400 eV": 8.9, "Ca_sv and Cs_sv at 400 eV": 7.5, "Ca_sv_GW and Cs_sv_GW at 900 eV": 6.1}}, {"distance_Å": 1.8, "all_electrons_eV": 14.09, "VASP_eV": {"Ca_pv and Cs_sv at 400 eV": 15.18, "Ca_sv and Cs_sv at 400 eV": 14.92, "Ca_sv_GW and Cs_sv_GW at 900 eV": 14.33}, "error_in_%": {"Ca_pv and Cs_sv at 400 eV": 7.8, "Ca_sv and Cs_sv at 400 eV": 5.9, "Ca_sv_GW and Cs_sv_GW at 900 eV": 1.7}}, {"distance_Å": 2.0, "all_electrons_eV": 7.766, "VASP_eV": {"Ca_pv and Cs_sv at 400 eV": 8.323, "Ca_sv and Cs_sv at 400 eV": 8.164, "Ca_sv_GW and Cs_sv_GW at 900 eV": 7.875}, "error_in_%": {"Ca_pv and Cs_sv at 400 eV": 7.2, "Ca_sv and Cs_sv at 400 eV": 5.1, "Ca_sv_GW and Cs_sv_GW at 900 eV": 1.4}}, {"distance_Å": 2.2, "all_electrons_eV": 4.387, "VASP_eV": {"Ca_pv and Cs_sv at 400 eV": 4.728, "Ca_sv and Cs_sv at 400 eV": 4.615, "Ca_sv_GW and Cs_sv_GW at 900 eV": 4.469}, "error_in_%": {"Ca_pv and Cs_sv at 400 eV": 7.8, "Ca_sv and Cs_sv at 400 eV": 5.2, "Ca_sv_GW and Cs_sv_GW at 900 eV": 1.9}}]}, "notes_on_the_results": {"doubts": ["At 1.8 Å a coupled-cluster amplitude is over 0.25, so one determinant describes the pair poorly, and MP2 and CCSD(T) are less sure there."]}, "run_times": ["a free atom's levels in PySCF, in r²SCAN and then Hartree–Fock, to choose its frozen core, 2 runs (1 atoms): 3 to 6 s each on 16 vCPUs (AMD EPYC).", "all-electron runs of a free atom in PySCF: a search of its configurations in r²SCAN, and then LDA, PBE0, ωB97M-V, Hartree–Fock, MP2 and CCSD(T), 2 runs (1 atoms): 25 to 116 s each on 16 vCPUs (AMD EPYC).", "all-electron runs of the pair at each distance in PySCF: a search of its configurations in r²SCAN, and then LDA, PBE0, ωB97M-V, Hartree–Fock, MP2 and CCSD(T) (2 atoms): 5,978 s on 32 vCPUs (Intel Xeon).", "a search of the pair's configurations, in all-electron Hartree–Fock in PySCF (2 atoms): 4,061 s on 16 vCPUs (AMD EPYC).", "all-electron r²SCAN single points without spin in PySCF, of the pair and its atoms (2 atoms): 111 s on 16 vCPUs (AMD EPYC)."]}